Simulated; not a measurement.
{"material": "amorphous SiO₂/largely crystalline HfO₂ with an oxide layer of 75% Ge and 25% Nb", "family": "dipole layers between amorphous silica and largely crystalline hafnia", "design": {"dopant": "Nb", "codopant": "Ge", "share": 75}, "added_cations_1e14_per_cm2": {"Ge": 5.44, "Nb": 1.81}, "method": "Learned potentials made this structure. NEP89 quenched the two films, and PET-MAD relaxed them, and then, with every mass set to 25 u, melted the middle of the stack at 5000 K, held it at 3200 K for 4.5 ps, cooled it to 1400 K in 9 ps and then to 100 K, and relaxed it. r²SCAN at 500 eV (PAW, Γ point, dipole correction) then relaxed it for up to 12 steps, towards 0.12 eV/Å. Atoms tagged 0 stayed where the potentials put them, and those tagged 2 moved as one body. The undoped stacks' and crystalline oxides' values were calculated beforehand in the DFT code, with the same PAW files. A threshold shift is the vacuum step of a blank, which is the same stack with a layer of HfO₂, less this stack's.", "check_against_measurements": "This method missed its check: for six elements, differences between mean shifts were 0.32 V off, where 0.25 was allowed and predicting no change gives 0.44. That supports a large change's direction, and not its size. The other quantities are unchecked. No measured shift was compared for Ge. No measured shift was compared for Nb.", "limits": "There is no silicon channel, gate metal or fixed charge, and the layer was put at the interface by hand. The potentials have no explicit long-range electrostatics. PET-MAD's energies favour large dipoles more than r²SCAN's do, so it probably exaggerates differences between layers. The slab's free faces can set its gap. The melt's height is fixed by an assumed volume for each oxide, which the added thickness mostly repeats.", "note": "This is one small glass. Its step scatters from glass to glass by 0.6 to 1.2 V, depending on the layer, so only the mean of many is a prediction. A state's shares are as the DFT code divides it among the atoms, and another division would give other shares.", "zero_of_the_shifts": "The blank only adds HfO₂ to HfO₂, which should shift nothing, yet its vacuum step lies 0.26 ± 0.05 V from that of the stack with no layer, for an unknown cause. So the zero of these shifts is unsure by about that much, and those from the blank were mostly more negative than the measured ones. This layer's mean shift is negative from the blank and positive from the stack with no layer, so the calculation doesn't show which way it moves a threshold.", "threshold_shift_of_all_cells_V": {"mean": -0.084, "standard_error": 0.078, "cells": 128, "mean_from_the_stack_with_no_layer": 0.18}, "r2SCAN": {"vacuum_step_hafnia_less_silica_eV": 0.234, "slab_gap_eV": 3.025, "highest_filled_state_shares": {"Si": 0.0, "O": 0.95, "Hf": 0.05, "Nb": 0.0, "Ge": 0.0}, "lowest_empty_state_shares": {"Si": 0.01, "O": 0.32, "Hf": 0.06, "Nb": 0.61, "Ge": 0.0}, "threshold_shift_V": -1.762, "largest_force_left_eV_per_angstrom": 0.118, "dopants": {"Ge": {"effective_coordination_number": 3.95, "oxygen_bond_angstrom": 1.763, "share_of_its_oxygens_on_Si": 0.36, "share_of_its_oxygens_on_Hf": 0.55}, "Nb": {"effective_coordination_number": 4.38, "oxygen_bond_angstrom": 1.919, "share_of_its_oxygens_on_Si": 0.2, "share_of_its_oxygens_on_Hf": 0.7}}, "Si_O_Si_bridges": 42, "oxygens_on_one_Si": 12, "O_O_bonds": 0}, "structure_from_the_learned_potentials": {"cell_angstrom": [10.5, 10.5, 29.0], "elements": "Si O O O O O O O O O Si O Si O O Si Si Si O O O O Si O O O O O Si O O Si O O O Si Si O O O O O O O O Si O Si O O Si Si Si O Si Si Si Si O O Si O O Si O O O Si O O Si O O O Hf Hf Hf O O Hf Hf O O O O Hf O O O Hf O O Hf O O O Hf O O Hf Hf Hf O Hf O O O O Hf O Hf O O O Hf Hf O O O O Hf O Hf O Hf O O O O Hf O O O O O O O Hf O O O O Hf Hf Nb O O O Ge Ge O O O O O O O O O O Nb Ge O Ge O Ge O Ge O", "tags": "1011111110001011000010010010010011111100010010001011111110001100110001112112111111112222111212121212212112212222211121222121221212221121112112221111111111111111111111111", "positions_angstrom": [[7.13, 4.878, 15.203], [1.604, 3.578, 8.43], [8.881, 1.629, 9.508], [9.317, 5.36, 11.886], [5.53, 4.58, 15.251], [8.322, 9.608, 9.56], [2.699, 10.369, 12.165], [4.583, 8.383, 12.422], [5.137, 9.821, 10.43], [5.848, 6.997, 8.793], [1.526, 3.075, 6.897], [8.261, 9.441, 5.165], [8.345, 4.209, 12.52], [1.726, 1.472, 6.831], [9.823, 7.85, 11.119], [10.33, 6.282, 11.029], [8.939, 3.014, 5.812], [4.393, 4.19, 6.839], [9.164, 0.213, 7.289], [5.529, 4.785, 5.78], [7.382, 3.379, 11.456], [5.599, 0.946, 5.994], [9.341, 0.075, 5.671], [0.355, 2.731, 10.674], [7.541, 5.536, 7.35], [2.897, 3.779, 6.233], [5.128, 2.693, 12.543], [0.413, 10.182, 5.409], [8.28, 0.438, 8.609], [1.427, 6.588, 11.417], [4.138, 5.215, 8.071], [7.196, 8.347, 5.798], [0.144, 5.282, 9.752], [7.154, 8.478, 11.568], [0.46, 0.171, 9.806], [10.097, 1.321, 10.53], [1.784, 10.026, 9.162], [7.456, 5.002, 13.606], [1.435, 9.415, 7.649], [3.192, 10.084, 5.761], [8.231, 4.339, 5.108], [6.128, 0.068, 12.821], [5.116, 2.912, 7.534], [6.744, 0.899, 8.324], [8.25, 6.931, 9.62], [7.1, 5.345, 5.79], [7.702, 2.66, 6.835], [7.386, 6.855, 8.294], [2.925, 0.678, 9.464], [7.171, 6.848, 5.11], [1.062, 3.937, 9.879], [4.883, 5.775, 9.394], [5.784, 3.079, 11.08], [7.428, 6.294, 15.974], [4.555, 0.47, 9.448], [8.376, 8.312, 10.52], [5.788, 9.33, 11.84], [1.708, 10.411, 6.393], [7.702, 8.119, 7.327], [9.097, 1.572, 5.02], [2.308, 5.236, 14.159], [2.386, 4.218, 10.795], [4.488, 10.1, 7.99], [6.295, 1.896, 7.132], [2.232, 8.711, 9.98], [5.22, 1.874, 10.083], [5.653, 8.899, 5.815], [4.717, 10.113, 6.381], [10.487, 3.394, 6.323], [5.425, 4.512, 10.302], [2.769, 5.648, 11.378], [3.802, 6.47, 10.423], [4.668, 6.034, 23.98], [8.896, 7.818, 18.988], [3.228, 7.703, 16.715], [6.107, 9.537, 22.453], [7.436, 2.008, 16.622], [0.916, 8.085, 18.27], [10.166, 6.476, 16.295], [7.747, 1.026, 19.748], [2.212, 7.874, 19.873], [1.82, 8.715, 15.578], [8.78, 2.617, 19.998], [3.395, 7.022, 18.542], [2.226, 6.036, 23.929], [0.856, 2.536, 22.448], [9.918, 9.536, 23.98], [4.992, 0.787, 22.162], [8.946, 5.12, 18.874], [2.151, 10.287, 14.205], [6.965, 9.198, 15.669], [10.241, 7.786, 22.165], [4.979, 9.862, 18.691], [4.993, 7.785, 22.166], [2.925, 5.765, 15.625], [10.242, 4.287, 22.164], [0.262, 7.559, 14.845], [2.226, 2.536, 23.921], [3.98, 9.466, 17.105], [8.772, 4.284, 23.557], [6.109, 2.536, 22.458], [7.599, 4.192, 19.801], [9.918, 6.035, 23.98], [2.098, 0.657, 19.856], [3.517, 9.431, 20.009], [4.992, 4.285, 22.166], [2.268, 0.784, 21.966], [6.74, 3.449, 18.018], [0.857, 6.037, 22.454], [2.226, 9.54, 23.926], [3.52, 4.284, 23.554], [7.477, 2.539, 23.936], [7.52, 4.281, 21.973], [0.955, 0.396, 18.212], [2.004, 4.304, 19.753], [10.358, 6.23, 18.199], [7.52, 0.791, 21.973], [6.179, 2.518, 20.374], [7.519, 7.786, 21.972], [4.667, 9.535, 23.977], [3.52, 0.784, 23.552], [1.31, 2.491, 20.28], [6.106, 6.035, 22.456], [6.303, 8.104, 18.131], [3.521, 7.784, 23.555], [7.477, 9.539, 23.926], [0.987, 9.496, 20.364], [2.27, 4.287, 21.967], [1.118, 6.11, 20.313], [8.771, 7.785, 23.556], [9.92, 2.534, 23.977], [10.241, 0.785, 22.162], [6.463, 9.367, 20.23], [3.914, 4.179, 19.574], [4.667, 2.533, 23.98], [6.207, 0.941, 18.192], [1.603, 8.449, 13.22], [4.918, 2.77, 18.687], [7.477, 6.037, 23.928], [3.813, 1.153, 19.019], [3.883, 3.112, 17.002], [2.269, 7.785, 21.971], [0.857, 9.536, 22.452], [8.772, 0.785, 23.556], [2.777, 8.608, 11.785], [8.679, 0.782, 17.734], [3.274, 5.705, 12.898], [6.125, 1.754, 15.172], [3.925, 4.167, 15.704], [5.288, 1.351, 13.721], [9.124, 10.145, 19.949], [8.055, 3.694, 15.787], [2.776, 3.687, 14.416], [9.339, 3.159, 13.274], [4.9, 7.333, 15.764], [3.804, 0.741, 14.385], [6.65, 6.163, 20.233], [9.746, 9.198, 16.476], [0.854, 5.825, 13.958], [8.585, 0.826, 14.792], [10.053, 9.712, 18.404], [7.307, 7.765, 19.767], [9.585, 0.75, 11.959], [9.68, 1.494, 13.548], [9.285, 8.589, 13.981], [6.446, 7.671, 16.404], [0.726, 1.089, 14.199], [8.593, 9.584, 15.224], [1.231, 4.809, 18.051]]}, "structure_after_r2SCAN": {"cell_angstrom": [10.5, 10.5, 29.0], "elements": "Si O O O O O O O O O Si O Si O O Si Si Si O O O O Si O O O O O Si O O Si O O O Si Si O O O O O O O O Si O Si O O Si Si Si O Si Si Si Si O O Si O O Si O O O Si O O Si O O O Hf Hf Hf O O Hf Hf O O O O Hf O O O Hf O O Hf O O O Hf O O Hf Hf Hf O Hf O O O O Hf O Hf O O O Hf Hf O O O O Hf O Hf O Hf O O O O Hf O O O O O O O Hf O O O O Hf Hf Nb O O O Ge Ge O O O O O O O O O O Nb Ge O Ge O Ge O Ge O", "tags": "1011111110001011000010010010010011111100010010001011111110001100110001112112111111112222111212121212212112212222211121222121221212221121112112221111111111111111111111111", "positions_angstrom": [[7.153, 5.045, 15.217], [1.604, 3.578, 8.43], [8.885, 1.642, 9.487], [9.333, 5.399, 11.87], [5.552, 4.755, 15.234], [8.328, 9.612, 9.548], [2.745, 10.416, 12.145], [4.631, 8.432, 12.459], [5.154, 9.84, 10.443], [5.848, 6.997, 8.793], [1.526, 3.075, 6.897], [8.261, 9.441, 5.165], [8.352, 4.276, 12.538], [1.726, 1.472, 6.831], [9.834, 7.879, 11.102], [10.348, 6.316, 11.024], [8.939, 3.014, 5.812], [4.393, 4.19, 6.839], [9.164, 0.213, 7.289], [5.529, 4.785, 5.78], [7.394, 3.442, 11.469], [5.599, 0.946, 5.994], [9.341, 0.075, 5.671], [0.353, 2.767, 10.661], [7.541, 5.536, 7.35], [2.897, 3.779, 6.233], [5.148, 2.735, 12.538], [0.413, 10.182, 5.409], [8.28, 0.438, 8.609], [1.43, 6.626, 11.422], [4.138, 5.215, 8.071], [7.196, 8.347, 5.798], [0.166, 5.322, 9.74], [7.175, 8.517, 11.578], [0.467, 0.205, 9.8], [10.098, 1.356, 10.522], [1.788, 10.037, 9.172], [7.492, 5.113, 13.613], [1.435, 9.415, 7.649], [3.192, 10.084, 5.761], [8.231, 4.339, 5.108], [6.168, 0.141, 12.819], [5.116, 2.912, 7.534], [6.744, 0.899, 8.324], [8.245, 6.947, 9.62], [7.1, 5.345, 5.79], [7.702, 2.66, 6.835], [7.386, 6.855, 8.294], [2.935, 0.691, 9.451], [7.171, 6.848, 5.11], [1.072, 3.97, 9.878], [4.88, 5.784, 9.395], [5.804, 3.107, 11.082], [7.446, 6.473, 15.972], [4.565, 0.483, 9.461], [8.38, 8.328, 10.522], [5.82, 9.383, 11.868], [1.708, 10.411, 6.393], [7.702, 8.119, 7.327], [9.097, 1.572, 5.02], [2.326, 5.371, 14.2], [2.389, 4.257, 10.802], [4.488, 10.1, 7.99], [6.295, 1.896, 7.132], [2.233, 8.735, 10.002], [5.237, 1.894, 10.083], [5.653, 8.899, 5.815], [4.717, 10.113, 6.381], [10.487, 3.394, 6.323], [5.436, 4.522, 10.282], [2.769, 5.688, 11.391], [3.807, 6.486, 10.42], [4.649, 6.294, 24.052], [8.92, 8.046, 19.097], [3.231, 7.875, 16.813], [6.088, 9.797, 22.525], [7.436, 2.205, 16.692], [0.952, 8.312, 18.323], [10.185, 6.67, 16.372], [7.748, 1.276, 19.822], [2.21, 8.121, 19.949], [1.837, 8.846, 15.605], [8.762, 2.867, 20.105], [3.417, 7.238, 18.651], [2.207, 6.296, 24.001], [0.838, 2.796, 22.52], [9.9, 9.796, 24.052], [4.973, 1.047, 22.234], [8.925, 5.355, 18.92], [2.195, 10.37, 14.201], [6.985, 9.342, 15.692], [10.222, 8.046, 22.237], [4.961, 10.08, 18.751], [4.974, 8.045, 22.239], [2.958, 5.926, 15.648], [10.223, 4.547, 22.236], [0.284, 7.688, 14.897], [2.207, 2.797, 23.993], [3.979, 9.639, 17.164], [8.754, 4.545, 23.629], [6.091, 2.796, 22.53], [7.584, 4.439, 19.87], [9.9, 6.296, 24.052], [2.099, 0.912, 19.926], [3.508, 9.683, 20.081], [4.973, 4.545, 22.238], [2.249, 1.044, 22.038], [6.746, 3.661, 18.079], [0.839, 6.297, 22.526], [2.208, 9.8, 23.999], [3.501, 4.544, 23.626], [7.458, 2.799, 24.008], [7.501, 4.542, 22.045], [0.958, 0.646, 18.28], [2.007, 4.553, 19.838], [10.366, 6.45, 18.289], [7.501, 1.052, 22.045], [6.156, 2.768, 20.436], [7.5, 8.046, 22.044], [4.648, 9.795, 24.049], [3.501, 1.044, 23.624], [1.318, 2.744, 20.341], [6.088, 6.295, 22.528], [6.342, 8.315, 18.186], [3.502, 8.044, 23.627], [7.458, 9.8, 23.999], [0.972, 9.747, 20.416], [2.251, 4.548, 22.04], [1.097, 6.366, 20.375], [8.753, 8.046, 23.628], [9.902, 2.795, 24.049], [10.222, 1.046, 22.234], [6.446, 9.601, 20.287], [3.903, 4.398, 19.594], [4.649, 2.794, 24.052], [6.205, 1.151, 18.249], [1.668, 8.512, 13.246], [4.917, 2.981, 18.749], [7.458, 6.297, 24.001], [3.805, 1.368, 19.049], [3.954, 3.267, 17.011], [2.251, 8.046, 22.043], [0.838, 9.796, 22.524], [8.754, 1.046, 23.628], [2.823, 8.65, 11.808], [8.692, 1.032, 17.792], [3.275, 5.806, 12.904], [6.168, 1.89, 15.178], [3.965, 4.33, 15.723], [5.345, 1.425, 13.745], [9.112, 10.388, 20.013], [8.066, 3.866, 15.825], [2.808, 3.828, 14.453], [9.352, 3.231, 13.279], [4.908, 7.489, 15.88], [3.851, 0.81, 14.375], [6.643, 6.415, 20.304], [9.75, 9.395, 16.573], [0.869, 5.951, 14.006], [8.617, 0.957, 14.809], [10.072, 9.946, 18.487], [7.32, 8.01, 19.851], [9.566, 0.818, 11.953], [9.698, 1.568, 13.542], [9.339, 8.766, 14.041], [6.469, 7.838, 16.471], [0.765, 1.16, 14.138], [8.621, 9.738, 15.294], [1.233, 5.027, 18.129]]}, "run_times": ["melt and quench of 2 cells with the learned potential PET-MAD, 64 runs (169 atoms): 3,325 to 6,371 s each on 4 vCPUs (AMD EPYC, Intel Xeon).", "r²SCAN relaxation, 128 runs (169 atoms): 109 to 1,990 s each on 16 vCPUs (AMD EPYC, Intel Xeon).", "HSE06 single point, 4 runs (169 atoms): 419 to 728 s each on 16 vCPUs (AMD EPYC, Intel Xeon)."]}